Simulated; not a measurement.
{"formula": "Na2LaNpO6", "space_group": "P2_1/c", "property": "orbital make-up of the electronic states", "method": {"name": "r²SCAN, with Löwdin's projections of the states", "program": "our DFT code", "known_error": "In our tests on 61 crystals, our DFT code and VASP agreed within 0.05 eV on a centre and 1 point on a share nine times in ten, but another choice of orbitals often changes a share by 10 to 60% of itself, and typically moves a centre by 0.1 eV, or by 0.3 for an early metal's d and 0.7 for a metal's p."}, "notes": ["Our DFT code projects the states on free atoms' orbitals, made orthogonal by Löwdin's method, and our own script averages over energy, so counts and shares are approximate.", "A shell's centre is the mean energy of the middle 80% of its filled states, over all its element's atoms, and its marks are the means around their 10% and 90% points. Its count includes its share of the bonds, so a formally empty shell has one too.", "What a shell has below the lowest energy that is counted, as in the 2s bands of N, O and F, is left out, so its count can be short.", "Energies are from the valence-band top, and states are counted down to −12 eV. A shell may have gaps between its marks, so its centre is a mean and needn't be a level. Weight in a distant band can pull a mark far out, and the centre too.", "In reality the 5f states of Np are much changed by spin–orbit coupling and by correlation, which are left out, so their figures are only a rough guide.", "The shares of the highest filled and the lowest empty state are means over any states that are degenerate with them. Those within 0.3 eV can differ, since a flatter band nearby can outweigh that state.", "The rest of the states lies in shells that aren't named, such as most elements' outer s, or in no orbital, as between the atoms. Most metals' empty p shells aren't projected on, so their neighbours' counts and shares take in part of that weight.", "The d shells of La and Np are wide enough to take in part of the neighbours' states, so their weight in the filled states can be too high.", "The f shell of La is empty in the free atom, so its count is mixed in from other states, and its weight in the filled states depends much on the projection.", "The remaining notes are on the crystal's structure and ground state.", "Where empty 5f levels set the gap, that in r²SCAN can be far narrower than a hybrid functional's, and we haven't tested it against measurement.", "With spin–orbit coupling a gap in r²SCAN is usually too narrow, so it needn't be nearer the real one than the gap without."], "values": {"filled_shells": {"La 5d": {"electrons_per_atom": 1.1, "centre_eV": -2.33, "lower_mark_eV": -3.5, "upper_mark_eV": -0.6}, "La 4f": {"electrons_per_atom": 0.2, "centre_eV": -1.29, "lower_mark_eV": -2.8, "upper_mark_eV": -0.2}, "Np 6d": {"electrons_per_atom": 1.8, "centre_eV": -3.05, "lower_mark_eV": -3.5, "upper_mark_eV": -2.3}, "Np 5f": {"electrons_per_atom": 3.5, "centre_eV": -1.87, "lower_mark_eV": -2.7, "upper_mark_eV": -0.4}, "O 2p": {"electrons_per_atom": 4.6, "centre_eV": -1.75, "lower_mark_eV": -3.3, "upper_mark_eV": -0.3}}, "shares_within_0.3_eV_of_the_valence_band_top_percent": {"O 2p": 82, "Np 5f": 7, "La 5d": 1, "La 4f": 1, "the rest": 8}, "shares_within_0.3_eV_of_the_conduction_band_bottom_percent": {"Np 5f": 99}, "shares_of_the_highest_filled_state_percent": {"O 2p": 80, "Np 5f": 9, "La 4f": 2, "the rest": 9}, "shares_of_the_lowest_empty_state_percent": {"Np 5f": 99}}, "structure": {"cell": {"a": 5.788, "b": 6.012, "c": 10.167, "beta": 124.61}, "sites": [["Na", "4e", 0.2359, 0.0416, 0.7411], ["La", "2a", 0, 0, 0], ["Np", "2d", 0.5, 0, 0.5], ["O", "4e", 0.1615, 0.1682, 0.4518], ["O", "4e", 0.2674, 0.7195, 0.4289], ["O", "4e", 0.3853, 0.0621, 0.2744]], "relaxed_in": "r²SCAN", "starting_structure": "a calculated one from the Alexandria database"}, "ground_state": {"method": "r²SCAN", "program": "our DFT code", "energy_above_hull_meV_per_atom": 53, "magnetic_order": "none"}, "run_times": {"this_property": ["Our DFT code, r²SCAN single point with density of states (20 atoms, 60 k-points, 630-point k-mesh for the density of states): 88 s on 16 vCPUs (Intel Xeon)."]}}